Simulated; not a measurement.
{"formula": "BaZn3Sb3", "space_group": "R-3", "property": "Mössbauer parameters", "of": {"nucleus": "121Sb"}, "method": {"name": "r²SCAN+rVV10", "program": "dft", "known_error": "In our tests its isomer shifts missed 16 measured ones by 0.5 mm/s on average, and its quadrupole couplings missed 83 measured ones of various elements, three of them Sb's, by 10% in the median."}, "notes": ["The parameters are for atoms at rest. Velocities are for the γ ray of 37.13 keV. The coupling is eQVzz, for the ground level's tabulated quadrupole moment Q of −543 mb (Stone, IAEA, INDC(NDS)-0833, 2021).", "The isomer shift is against InSb, from the density at the nucleus by a straight line that is fitted to the measured shifts of 16 sites. In our tests that line put InSb itself at +0.47 mm/s, and not at zero. How well it ranks similar crystals hasn't been tested.", "Spin–orbit coupling is left out, which can move the gradients at and beside Sb. In our tests it moved some heavy elements' by next to nothing, and Bi's in Bi₂Se₃ by over half."], "structure": {"cell": {"a": 7.561, "c": 24.75}, "sites": [["Ba", "6c", 0, 0, 0.1668], ["Zn", "18f", -0.0003, 0.3459, 0.6303], ["Sb", "18f", 0.0001, 0.3193, 0.407]], "relaxed_in": "r²SCAN+rVV10", "starting_structure": "a calculated one from the Alexandria database"}, "values": {"sites": {"Sb": {"isomer_shift_mm_per_s": 0.29, "quadrupole_coupling_mm_per_s": 5.41, "Vzz_1e21_V_per_m2": -12.3, "asymmetry": 0.7, "Vzz_axis": "at 59° to its shortest bond (to Zn)"}}}, "ground_state": {"method": "r²SCAN+rVV10", "program": "dft", "energy_above_hull_meV_per_atom": 108, "magnetic_order": "none"}, "notes_on_the_results": {"notes": ["By Löwdin's projections, Sb's valence shell holds 1.73 s and 4.23 p electrons, of which the p orbital along the axis of Vzz holds 1.49 electrons, and the two across it 1.37 each on average. These counts move charge from anions to cations, so they compare only between sites with like neighbours, and to about 0.03 electron. In our tests an imbalance of under 0.2 electron followed the gradient poorly. In a few test crystals an s electron was worth about −19 mm/s of shift, and a p electron +1."]}, "run_times": {"this_property": ["r²SCAN+rVV10 single point with electric field gradients, 2 runs (14 atoms): 25 s (245 k-points) and 32 s (648 k-points) on 16 vCPUs (Intel Xeon).", "r²SCAN+rVV10 single point (14 atoms, 245 k-points): 28 s on 16 vCPUs (Intel Xeon).", "Together these used 23 vCPU-minutes."]}}